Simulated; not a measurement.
{"formula": "CoSbS", "space_group": "P2_13", "property": "effective masses", "method": {"name": "r²SCAN without spin–orbit coupling or phonons, as the bare bands' conductivity masses, averaged over each edge's carriers at 300 K", "program": "The DFT code and BoltzTraP2 26.3.1", "known_error": "We have no test on the edges of a gap that may lie between d levels, whose masses depend strongly on the functional."}, "notes": ["The distance to the next band is the least at one k-point, among the states within 0.1 eV of the edge.", "Spin–orbit coupling on its heavy atoms can change the masses markedly.", "Coordinates of k are in the reciprocal axes of the conventional cell.", "The remaining notes are on the crystal's structure and ground state.", "A real form can lie above another if it is made at high pressure or temperature. DFT can also misrank two forms, as r²SCAN puts rutile above anatase, and hcp Co above bcc."], "caution": "The crystal's structure or ground state is in some doubt; see the notes after the results.", "values": {"electron_mass_mₑ": 2.7, "electron_density_of_states_mass_mₑ": 5.6, "effective_density_of_conduction_states_at_300_K_per_cm3": 3.3e+20, "conduction_bottom_at": "near k = (0.11, 0, 0)", "distance_to_the_next_conduction_band_eV": 0.0, "hole_mass_mₑ": 0.63, "hole_density_of_states_mass_mₑ": 3.1, "effective_density_of_valence_states_at_300_K_per_cm3": 1.4e+20, "valence_top_at": "near k = (0.33, 0, 0.31)", "distance_to_the_next_valence_band_eV": 0.24}, "structure": {"cell": {"a": 5.832}, "sites": [["Co", "4a", 0.017, 0.017, 0.017], ["Sb", "4a", 0.3734, 0.3734, 0.3734], ["S", "4a", 0.6216, 0.6216, 0.6216]], "relaxed_in": "r²SCAN", "starting_structure": "a calculated one from the Materials Project"}, "ground_state": {"method": "r²SCAN", "program": "dft", "energy_above_hull_meV_per_atom": 21, "magnetic_order": "none"}, "notes_on_the_results": {"notes": ["The remaining notes are on the crystal's structure and ground state.", "The crystal lies 21 meV per atom above another structure of this formula, a measured one (COD 9004094) in space group Pbca.", "Without spin–orbit coupling, a narrow gap in r²SCAN of a compound of Sb, Te, Hg or Tl can be too wide as well as too narrow."]}, "run_times": {"this_property": ["r²SCAN single point with band energies, 2 runs (12 atoms, 108 k-points): 8 s (bands at 2 k-points) and 12 s (bands at 22 k-points) on 4 vCPUs (AMD EPYC).", "r²SCAN single point with band energies, 5 runs (12 atoms, 108 k-points): from 15 s (bands at 131 k-points) to 23 s (bands at 320 k-points) on 16 vCPUs (AMD EPYC), summing to 90 s.", "BoltzTraP2, band interpolation and Boltzmann transport (12 atoms, 8 bands, 541 irreducible k-points): 18 s on 4 vCPUs (AMD EPYC).", "Together these used 27 vCPU-minutes."]}}